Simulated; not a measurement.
{"formula": "Pd13Zn2", "space_group": "P-1", "property": "plasma frequency and Fermi velocity", "method": {"name": "r²SCAN", "program": "The DFT code and BoltzTraP2 26.3.1", "known_error": "In our tests on 28 metals, its plasma frequencies missed the measured ones by 13% in the median and were mostly too high, most of all in the magnets Fe and FeSn, at 1.7 and 2.6 times the measured."}, "notes": ["These are the figures of the magnetic order that is given, and can change much with that order."], "caution": "Some of these results are doubtful; see the notes after them.", "structure": {"cell": {"a": 4.782, "b": 6.739, "c": 7.28, "alpha": 71.12, "beta": 84.17, "gamma": 89.43}, "sites": [["Pd", "1a", 0, 0, 0], ["Pd", "2i", 0.137, 0.2554, 0.2112], ["Pd", "2i", 0.1978, 0.4013, 0.8008], ["Pd", "2i", 0.2654, 0.5306, 0.401], ["Pd", "2i", 0.3333, 0.667, 0.999], ["Pd", "2i", 0.3831, 0.8074, 0.5963], ["Pd", "2i", 0.4706, 0.9305, 0.2023], ["Zn", "2i", 0.0695, 0.1408, 0.6055]], "relaxed_in": "r²SCAN", "starting_structure": "a calculated one from the Alexandria database"}, "values": {"plasma_frequency_eV": null, "rms_fermi_velocity_1e5_m_per_s": null, "resistivity_times_mean_free_path_1e-16_ohm_m2": null, "spin_polarisation_of_current_percent": null}, "ground_state": {"method": "r²SCAN", "program": "dft", "energy_above_hull_meV_per_atom": 14, "magnetic_order": "ferromagnetic", "kind_of_order_is_decided_in_this_method": false}, "notes_on_the_results": {"notes": ["The sums over the Fermi surface are at 300 K, without spin–orbit coupling. The plasma frequency is Drude's, unscreened. All electrons are taken to have one mean free path λ, which isn't calculated. Correlations that make electrons heavier are left out. The figures below failed a check, so they are only a guide, and aren't given as values.", "The plasma frequency is 4.37 eV at 19° from b, 3.86 at 4° from [101] and 3.56 at 23° from [11−1], with a root mean square of 3.94. The root-mean-square velocity is 2.78 × 10⁵ m/s.", "The resistivity times λ is 9.69 × 10⁻¹⁶ Ω m² at 19° from b, 11.8 at 7° from [101] and 13.6 at 22° from [11−1], with a harmonic mean of 11.5.", "The mean plasma frequency is 3.17 eV for the majority spin and 2.35 eV for the minority spin, which add in squares. In these sums the two spins have 0.31 and 0.82 states per eV and atom, with root-mean-square velocities of 4.29 and 1.94 × 10⁵ m/s. With one relaxation time, the current's spin polarisation is 29%, in favour of the majority spin.", "These figures aren't quite converged: between the two densest k-meshes that were used, the lowest, the middle and the highest plasma frequency differ by 0.19, 0.15 and 0.18 eV, and their root mean square by 4%.", "These figures fail our check of the slopes at some points, where the interpolated ones are about 8% too shallow.", "The remaining notes are on the crystal's structure and ground state.", "The magnetic order is undecided, since the lowest states are too close to rank with confidence. DFT often gives a metal weak moments that the real one lacks, so this one's may not be real."]}, "run_times": {"this_property": ["r²SCAN single point with band energies, 64 runs (15 atoms, 432 k-points, spin-polarised): from 69 s (bands at 160 k-points) to 3.6 min (bands at 303 k-points) on 16 vCPUs, summing to 2.0 h.", "BoltzTraP2, band interpolation and Boltzmann transport, 3 runs (15 atoms): from 17 s (28 bands, 176 irreducible k-points) to 34 s (30 bands, 1,332 irreducible k-points) on 4 vCPUs (AMD EPYC), summing to 81 s.", "BoltzTraP2, band interpolation and Boltzmann transport, 2 runs (15 atoms, 30 bands): 53 s (3,842 irreducible k-points) and 6.5 min (10,628 irreducible k-points) on 32 vCPUs.", "Together these used 35 vCPU-hours."]}}